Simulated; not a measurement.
{"material": "amorphous Ga₃₀Ge₁₀Te₄₄Se₁₆", "nominal_atomic_percent": {"Ga": 30.0, "Ge": 10.0, "Se": 16.0, "Te": 44.0}, "how_its_cells_were_made": "A learned potential (a NEP) cooled 6 melts of about 100 atoms (starting temperature 1200 K) at 0.7 K/ps, under 0.3 GPa, and another, PET-MAD, annealed them. VASP, in r²SCAN+rVV10 without spin, then relaxed each glass's atoms and volume at 0 K. The melts were cooled under a load, which was chosen to bring six trial glasses near their measured densities. So fast a quench leaves more disorder than a real glass has, and the composition may really crystallise or unmix.", "cell": "Number 3 of 6. One cell's values scatter about the glass's.", "atoms_in_the_cell": {"Ga": 30, "Ge": 10, "Se": 16, "Te": 44}, "structure": {"method": "A learned potential's quench, last relaxed in r²SCAN+rVV10 by our DFT code.", "cubic_cell_side_angstrom": 14.562, "positions_angstrom": {"Ga": [[4.15, 13.18, 0.91], [4.4, 4.71, 7.83], [1.64, 3.5, 6.57], [12.96, 11.5, 9.15], [0.15, 3.64, 2.95], [11.32, 0.34, 13.96], [1.26, 10.75, 1.33], [13.33, 8.07, 0.31], [3.63, 5.06, 3.46], [2.42, 11.96, 4.31], [2.87, 2.0, 10.5], [10.52, 14.46, 10.04], [0.35, 10.56, 6.79], [10.42, 13.0, 1.92], [11.1, 13.27, 5.98], [6.32, 11.0, 13.61], [8.61, 2.18, 6.09], [7.2, 13.24, 7.26], [11.24, 7.71, 11.15], [8.38, 10.64, 3.85], [2.69, 1.17, 3.57], [11.2, 2.25, 2.79], [6.81, 7.2, 4.55], [12.05, 5.91, 2.32], [5.69, 13.87, 4.36], [6.53, 5.54, 0.92], [9.89, 9.01, 0.5], [6.43, 10.63, 9.9], [13.64, 0.61, 10.94], [2.01, 6.0, 10.51]], "Ge": [[6.83, 7.77, 12.2], [2.77, 11.83, 8.82], [12.85, 7.67, 7.59], [2.86, 9.6, 12.63], [6.4, 4.01, 11.37], [10.56, 4.17, 9.77], [5.42, 2.32, 1.36], [12.55, 4.24, 5.82], [3.53, 2.79, 14.09], [14.55, 6.33, 8.93]], "Se": [[10.22, 4.44, 2.85], [10.58, 11.8, 4.07], [6.64, 0.73, 6.1], [5.27, 6.76, 2.73], [8.83, 8.33, 4.17], [0.92, 8.42, 1.28], [4.27, 5.99, 9.81], [3.39, 14.04, 5.17], [5.17, 12.98, 13.29], [9.8, 0.76, 1.4], [7.86, 10.24, 11.87], [0.79, 2.09, 4.8], [2.69, 10.57, 6.31], [13.36, 1.97, 1.97], [7.52, 3.44, 1.4], [14.22, 4.1, 7.81]], "Te": [[5.61, 7.84, 6.8], [11.63, 8.56, 2.37], [6.38, 11.52, 5.32], [12.92, 5.72, 10.93], [4.79, 2.77, 3.94], [10.96, 1.3, 5.33], [9.11, 0.48, 12.22], [1.31, 7.53, 12.5], [12.06, 1.68, 9.01], [8.98, 6.49, 10.67], [10.96, 6.04, 6.97], [5.86, 13.13, 9.43], [13.57, 13.01, 7.02], [1.48, 14.34, 10.38], [8.37, 11.19, 1.16], [2.8, 5.82, 5.9], [13.18, 1.9, 13.12], [8.19, 4.69, 5.13], [1.43, 11.65, 13.41], [12.37, 12.68, 0.37], [7.02, 5.15, 7.73], [3.84, 10.96, 2.34], [0.57, 10.12, 9.42], [12.26, 12.82, 11.23], [1.31, 3.72, 11.61], [12.92, 5.53, 14.5], [4.92, 5.27, 13.45], [9.14, 3.36, 12.2], [3.97, 9.66, 10.18], [11.31, 9.37, 8.96], [8.45, 6.95, 14.31], [9.6, 12.73, 8.1], [11.7, 9.44, 13.11], [2.06, 4.66, 1.43], [8.25, 2.68, 8.63], [5.17, 1.63, 11.76], [13.34, 9.08, 5.47], [14.0, 5.84, 4.14], [4.87, 8.93, 14.21], [3.56, 2.26, 7.89], [2.2, 0.37, 1.12], [6.34, 14.38, 1.93], [7.7, 9.26, 7.99], [0.07, 12.08, 3.29]]}}, "density": {"method": "The volume that VASP's r²SCAN+rVV10 gave after the learned potential's quench.", "known_error": "It was about 4% under the measured density in 32 chalcogenide glasses and films.", "g_per_cm3": 5.21}, "thermal_conductivity": {"method": "Calculated by the harmonic theory of Allen and Feldman, in r²SCAN+rVV10 without spin, by our plane-wave PAW DFT code. That relaxed the cell's atoms again at its volume, to 0.003 eV/Å, and found its force constants by perturbation theory, at 420 eV and Γ. They were interpolated to 4×4×4 wavevectors, with the long-ranged forces of the Born charges. A mode's diffusivity sums its couplings to the others by the heat flux, and we gave that sum's delta function a Gaussian's standard deviation of 0.37 meV, which is four spacings of the lower half of the modes. The modes have Bose–Einstein statistics, and the structure is frozen at every temperature. Anharmonicity, the long free paths of sound waves, any electrons' heat and a film's interfaces are left out.", "known_error": "It usually reads low, and it failed its check on changes. For about 35 chalcogenide glasses and films at room temperature, it gave a median of about 0.75 of the measured value, and 0.6 to 1.15 for eight in ten. Most bulk selenides read about 0.7, as did Ge₂Sb₂Te₅, the best-measured film, while one laboratory's films and two Te-rich glasses mostly read high. It followed the changes among bulk Ge–Ga–Se glasses, but among like tellurides it did worse than assuming none. Other temperatures are unchecked, and many such glasses soften or crystallise below 600 K.", "at_300_k_w_per_m_k": 0.178, "along_x_y_and_z_at_300_k_w_per_m_k": [0.158, 0.186, 0.191], "by_temperature_w_per_m_k": {"100 K": 0.162, "150 K": 0.172, "200 K": 0.175, "250 K": 0.177, "300 K": 0.178, "400 K": 0.18, "500 K": 0.18, "600 K": 0.18}}, "dielectric_response": {"method": "Perturbation theory in r²SCAN+rVV10 by our DFT code, on one shifted k-point, with the ions' part from the harmonic modes at Γ. One soft mode can dominate that part in a cell.", "known_error": "These weren't checked against measurements, and defect levels in a quenched cell's gap can inflate them. In 99 chalcogenide cells the electronic constant was a median 6% above that of a method in VASP, and the static one 9%. In this cell, the program warned that the k-points may be too few for this response.", "electronic_dielectric_constant": 10.9, "static_dielectric_constant": 22.0, "mean_born_charges_e": {"Ga": 2.53, "Ge": 2.46, "Se": -2.1, "Te": -1.52}}, "run_times": ["r²SCAN+rVV10 relaxation, perturbation theory with a field and Allen–Feldman sums in our DFT code (100 atoms): 2,392 s on 16 vCPUs (AMD EPYC)."]}